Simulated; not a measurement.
{"formula": "YRu2RhC", "space_group": "P4/mmm", "property": "band gap", "method": {"name": "HSE06, without phonons or spin–orbit coupling", "program": "dft", "known_error": "In our tests HSE06 closed several narrow gaps, of up to 0.3 eV, and an optical one of 0.75 eV. A zero can also be false where the real crystal has a lower symmetry."}, "values": {"band_gap_eV": 0.0}, "structure": {"cell": {"a": 4.145, "c": 4.126}, "sites": [["Y", "1a", 0, 0, 0], ["Ru", "2e", 0, 0.5, 0.5], ["Rh", "1c", 0.5, 0.5, 0], ["C", "1d", 0.5, 0.5, 0.5]], "relaxed_in": "r²SCAN", "starting_structure": "a calculated one from the Alexandria database"}, "ground_state": {"method": "r²SCAN", "program": "dft", "energy_above_hull_meV_per_atom": 40, "band_gap_eV": 0.0, "magnetic_order": "none"}, "run_times": {"this_property": ["HSE06 single point with band energies (5 atoms, 250 k-points, bands at 9 k-points): 15 s on 16 vCPUs (AMD EPYC)."]}}